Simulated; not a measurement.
{"formula": "Sc3Pd4Sn", "space_group": "P4/mmm", "property": "plasma frequency and Fermi velocity", "method": {"name": "r²SCAN", "program": "The DFT code and BoltzTraP2 26.3.1", "known_error": "In our tests on 28 metals, its plasma frequencies missed the measured ones by 13% in the median and were mostly too high, most of all in the magnets Fe and FeSn, at 1.7 and 2.6 times the measured."}, "notes": ["BoltzTraP2 interpolated the bands from 144 irreducible k-points. The sums over the Fermi surface are at 300 K, without spin–orbit coupling. The plasma frequency is Drude's, unscreened. All electrons are taken to have one mean free path λ, which isn't calculated. Correlations that make electrons heavier are left out."], "values": {"plasma_frequency_eV": 4.48, "rms_fermi_velocity_1e5_m_per_s": 4.96, "resistivity_times_mean_free_path_1e-16_ohm_m2": 12.6, "lowest_plasma_frequency_eV": 3.92, "highest_plasma_frequency_eV": 5.44, "resistivity_times_mean_free_path_along_best_axis_1e-16_ohm_m2": 8.65, "resistivity_times_mean_free_path_along_worst_axis_1e-16_ohm_m2": 16.2}, "structure": {"cell": {"a": 4.641, "c": 6.594}, "sites": [["Sc", "1a", 0, 0, 0], ["Sc", "1b", 0, 0, 0.5], ["Sc", "1c", 0.5, 0.5, 0], ["Pd", "4i", 0, 0.5, 0.2407], ["Sn", "1d", 0.5, 0.5, 0.5]], "relaxed_in": "r²SCAN", "starting_structure": "a calculated one from the Alexandria database"}, "ground_state": {"method": "r²SCAN", "program": "dft", "energy_above_hull_meV_per_atom": 38, "magnetic_order": "none"}, "notes_on_the_results": {"notes": ["The plasma frequency is 3.92 eV in the ab plane and 5.44 along c, with a root mean square of 4.48. On their own k-mesh, these sums have 0.55 states per eV and atom at the Fermi level.", "The resistivity times λ is 16.2 × 10⁻¹⁶ Ω m² in the ab plane and 8.65 along c, with a harmonic mean of 12.6."]}, "run_times": {"this_property": ["r²SCAN single point with band energies, 2 runs (8 atoms, 294 k-points): 10 s (bands at 60 k-points) and 12 s (bands at 144 k-points) on 4 vCPUs (AMD EPYC).", "r²SCAN single point with band energies (8 atoms, 294 k-points, bands at 320 k-points): 11 s on 16 vCPUs (AMD EPYC).", "BoltzTraP2, band interpolation and Boltzmann transport, 2 runs (8 atoms): 6 s (6 bands, 60 irreducible k-points) and 7 s (7 bands, 144 irreducible k-points) on 4 vCPUs (AMD EPYC).", "Together these used 5.3 vCPU-minutes."]}}